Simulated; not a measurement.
{"series": "ZrO2 with 2n Gd on cation sites and n anion vacancies, in a cell of 32 formula units, stress-free", "what_changes": "the number n", "about": "These values are gathered from the members' own records, and the series may have further members that aren't given here. A pair of members is compared in the methods that have both. The methods disagree on it if two put it in opposite orders, each by more than any stated margin, and it's otherwise too close to tell if one is within that margin. Signs are counted likewise. A percentage is null where the mean size is within the margin. Agreement between methods doesn't show that they're right.", "quantities": [{"quantity": "the monoclinic (P2₁/c) phase's energy over the polar phase's, in meV per formula unit", "methods_and_checks": ["DFT, from structures that the learned potential PET-MAD proposed. Each semilocal functional has its own relaxations, and any other method is a single point on those of r²SCAN+rVV10. The nearest checks against measurements follow, for r²SCAN+rVV10. The tetragonal phase's energy over the monoclinic's at 0 K, against the heats of that change in hot HfO2 and ZrO2: 28% too high on 2 values (mark 30%); the change is 98% off. This missed our marks. Whether the dopants with which one lab found a high remanent polarisation (Y, La, Sr, Ba, Nd, Sm and Er) favour polar over monoclinic HfO2, at 6.25%, more than those with a low one (Al, Ga, In, Mg, Co and Ni): 42 of 42 pairs go the right way. This met our marks. The order within either group wasn't tested. Which way HfO2's phases move with more Y, Sr, Ba, Mg or Ce, against experiment: 5 of 6 go the right way. This met our marks. The wrong one is Mg's."], "members": [{"member": "n = 0 (Zr32O64)", "r²SCAN+rVV10": -34.2, "r²SCAN": -50.4, "PBEsol": -52.7, "LDA": -39.5, "HSE06": -62.7, "RPA@r²SCAN": -39.3}, {"member": "n = 1 (Zr30Gd2O63)", "r²SCAN+rVV10": -22.0, "r²SCAN": -38.8, "PBEsol": -40.8, "LDA": -26.5, "HSE06": -52.3}, {"member": "n = 2 (Zr28Gd4O62)", "note": "Its own record lists a doubt. Of two searches for the stress-free polar phase, before any neutral vacancy was added, the less distorted cell was kept, which lay 16% of the way to another phase or variant. The other, at 45%, was 22 meV per formula unit lower in r²SCAN+rVV10.", "r²SCAN": -37.8, "PBEsol": -38.5, "LDA": -27.0, "HSE06": -48.6}, {"member": "n = 3 (Zr26Gd6O61)", "note": "Its own record lists a doubt. The cell that is listed as the polar phase is strongly distorted, and lies 34% of the way to the tetragonal phase. Of two searches for the stress-free polar phase, before any neutral vacancy was added, the less distorted cell was kept, which lay 34% of the way to another phase or variant. The other, at 42%, was 13 meV per formula unit lower in r²SCAN+rVV10.", "r²SCAN": -21.4, "PBEsol": -19.7, "LDA": 0.1, "HSE06": -33.9}]}, {"quantity": "the tetragonal (P4₂/nmc) phase's energy over the polar phase's, in meV per formula unit", "methods_and_checks": ["DFT, from structures that the learned potential PET-MAD proposed. Each semilocal functional has its own relaxations, and any other method is a single point on those of r²SCAN+rVV10. The nearest checks against measurements follow, for r²SCAN+rVV10. The tetragonal phase's energy over the monoclinic's at 0 K, against the heats of that change in hot HfO2 and ZrO2: 28% too high on 2 values (mark 30%); the change is 98% off. This missed our marks. Whether the dopants with which one lab found a high remanent polarisation (Y, La, Sr, Ba, Nd, Sm and Er) favour polar over monoclinic HfO2, at 6.25%, more than those with a low one (Al, Ga, In, Mg, Co and Ni): 42 of 42 pairs go the right way. This met our marks. The order within either group wasn't tested. Which way HfO2's phases move with more Y, Sr, Ba, Mg or Ce, against experiment: 5 of 6 go the right way. This met our marks. The wrong one is Mg's."], "members": [{"member": "n = 0 (Zr32O64)", "r²SCAN+rVV10": 26.8, "r²SCAN": 30.4, "PBEsol": 26.0, "LDA": 10.1, "HSE06": 31.7, "RPA@r²SCAN": 24.3}, {"member": "n = 1 (Zr30Gd2O63)", "r²SCAN+rVV10": -2.6, "r²SCAN": 4.5, "PBEsol": -2.2, "LDA": -22.9, "HSE06": 5.7}, {"member": "n = 2 (Zr28Gd4O62)", "note": "Its own record lists a doubt. Of two searches for the stress-free polar phase, before any neutral vacancy was added, the less distorted cell was kept, which lay 16% of the way to another phase or variant. The other, at 45%, was 22 meV per formula unit lower in r²SCAN+rVV10.", "r²SCAN": -45.1, "PBEsol": -50.0, "LDA": -73.1, "HSE06": -43.8}, {"member": "n = 3 (Zr26Gd6O61)", "note": "In r²SCAN+rVV10 the tetragonal cell is nearer to the cubic phase than to the tetragonal one. Its own record lists a doubt. The cell that is listed as the polar phase is strongly distorted, and lies 34% of the way to the tetragonal phase. Of two searches for the stress-free polar phase, before any neutral vacancy was added, the less distorted cell was kept, which lay 34% of the way to another phase or variant. The other, at 42%, was 13 meV per formula unit lower in r²SCAN+rVV10. Of the Hf and Zr that could have eight bonds in the tetragonal cell, fewer keep them in r²SCAN (49%) than in r²SCAN+rVV10 (74%). So that cell has distorted there, and part of the difference between the functionals is one of structure.", "PBEsol": -69.1, "LDA": -87.2, "HSE06": -65.0}]}, {"quantity": "the polar phase's gap, in eV", "methods_and_checks": ["DFT, from structures that the learned potential PET-MAD proposed. Each semilocal functional has its own relaxations, and any other method is a single point on those of r²SCAN+rVV10. The gap counts a defect's level. The nearest checks against measurements follow. The HSE06 gap, against a film of Hf0.5Zr0.5O2: 6% too high on 1 value (mark 10%). This met our marks."], "members": [{"member": "n = 0 (Zr32O64)", "r²SCAN+rVV10": 4.4, "r²SCAN": 4.4, "PBEsol": 3.87, "LDA": 3.9, "HSE06": 5.52, "G₀W₀@r²SCAN": 5.76}, {"member": "n = 1 (Zr30Gd2O63)", "r²SCAN+rVV10": 3.96, "r²SCAN": 4.0, "PBEsol": 3.5, "LDA": 3.52, "HSE06": 5.05}, {"member": "n = 2 (Zr28Gd4O62)", "note": "Its own record lists a doubt. Of two searches for the stress-free polar phase, before any neutral vacancy was added, the less distorted cell was kept, which lay 16% of the way to another phase or variant. The other, at 45%, was 22 meV per formula unit lower in r²SCAN+rVV10.", "r²SCAN+rVV10": 3.91, "r²SCAN": 3.98, "PBEsol": 3.49, "LDA": 3.49, "HSE06": 5.01}, {"member": "n = 3 (Zr26Gd6O61)", "note": "Its own record lists a doubt. The cell that is listed as the polar phase is strongly distorted, and lies 34% of the way to the tetragonal phase. Of two searches for the stress-free polar phase, before any neutral vacancy was added, the less distorted cell was kept, which lay 34% of the way to another phase or variant. The other, at 42%, was 13 meV per formula unit lower in r²SCAN+rVV10.", "r²SCAN+rVV10": 3.91, "r²SCAN": 3.94, "PBEsol": 3.47, "LDA": 3.47, "HSE06": 5.02}], "agreement": {"margin": 0.03, "all methods": {"on_each_member's_sign": {"agree": 4, "disagree": 0}, "on_each_pair's_order": {"agree": 3, "disagree": 0, "too_close_to_tell": 3}}, "r²SCAN against r²SCAN+rVV10": {"on_each_member's_sign": {"agree": 4, "disagree": 0}, "on_each_pair's_order": {"agree": 4, "disagree": 0, "too_close_to_tell": 2}, "mean_difference": 0.035, "mean_absolute_difference_as_percent_of_the_mean_size": 0.9, "mean_absolute_difference_in_changes_between_members_as_percent_of_their_mean_size": 14.5}, "PBEsol against r²SCAN+rVV10": {"on_each_member's_sign": {"agree": 4, "disagree": 0}, "on_each_pair's_order": {"agree": 3, "disagree": 0, "too_close_to_tell": 3}, "mean_difference": -0.463, "mean_absolute_difference_as_percent_of_the_mean_size": 11.4, "mean_absolute_difference_in_changes_between_members_as_percent_of_their_mean_size": 23.0}, "LDA against r²SCAN+rVV10": {"on_each_member's_sign": {"agree": 4, "disagree": 0}, "on_each_pair's_order": {"agree": 4, "disagree": 0, "too_close_to_tell": 2}, "mean_difference": -0.45, "mean_absolute_difference_as_percent_of_the_mean_size": 11.1, "mean_absolute_difference_in_changes_between_members_as_percent_of_their_mean_size": 15.8}, "HSE06 against r²SCAN+rVV10": {"on_each_member's_sign": {"agree": 4, "disagree": 0}, "on_each_pair's_order": {"agree": 4, "disagree": 0, "too_close_to_tell": 2}, "mean_difference": 1.1, "mean_absolute_difference_as_percent_of_the_mean_size": 27.3, "mean_absolute_difference_in_changes_between_members_as_percent_of_their_mean_size": 6.6}}}, {"quantity": "the barrier to uniform reversal by the tetragonal structure, in meV per formula unit", "methods_and_checks": ["DFT, from structures that the learned potential PET-MAD proposed. Each semilocal functional has its own relaxations, and any other method is a single point on those of r²SCAN+rVV10. A barrier is its top over the starting state, so it leaves out the larger climb from any lower structure on the way. Barriers have no measured values. The nearest checks against measurements follow, for r²SCAN+rVV10. The steepest slope of a uniform reversal's energy against its polarisation, on the route where it's least, against the coercive fields along c of (111) HfO2 films with Ce, Y or Zr: 7.7 times as large on 5 values (mark 50%). This missed our marks. Films switch by nuclei and moving walls."], "members": [{"member": "n = 0 (Zr32O64)", "r²SCAN+rVV10": 42.2, "r²SCAN": 40.8, "PBEsol": 41.5, "LDA": 39.0, "HSE06": 41.1, "RPA@r²SCAN": 45.6}, {"member": "n = 1 (Zr30Gd2O63)", "r²SCAN+rVV10": 27.8, "r²SCAN": 27.2, "PBEsol": 27.9, "LDA": 26.6, "HSE06": 27.4}, {"member": "n = 2 (Zr28Gd4O62)", "note": "No value, as the reversed state relaxed to a structure nearer to the tetragonal phase."}, {"member": "n = 3 (Zr26Gd6O61)", "note": "No value, as the reversed state relaxed to a structure nearer to the tetragonal phase."}], "agreement": {"margin": 2.0, "all methods": {"on_each_member's_sign": {"agree": 2, "disagree": 0}, "on_each_pair's_order": {"agree": 1, "disagree": 0}}, "r²SCAN against r²SCAN+rVV10": {"on_each_member's_sign": {"agree": 2, "disagree": 0}, "on_each_pair's_order": {"agree": 1, "disagree": 0}, "mean_difference": -1.0, "mean_absolute_difference_as_percent_of_the_mean_size": 2.9, "mean_absolute_difference_in_changes_between_members_as_percent_of_their_mean_size": 5.6}, "PBEsol against r²SCAN+rVV10": {"on_each_member's_sign": {"agree": 2, "disagree": 0}, "on_each_pair's_order": {"agree": 1, "disagree": 0}, "mean_difference": -0.3, "mean_absolute_difference_as_percent_of_the_mean_size": 1.1, "mean_absolute_difference_in_changes_between_members_as_percent_of_their_mean_size": 5.6}, "LDA against r²SCAN+rVV10": {"on_each_member's_sign": {"agree": 2, "disagree": 0}, "on_each_pair's_order": {"agree": 1, "disagree": 0}, "mean_difference": -2.2, "mean_absolute_difference_as_percent_of_the_mean_size": 6.3, "mean_absolute_difference_in_changes_between_members_as_percent_of_their_mean_size": 13.9}, "HSE06 against r²SCAN+rVV10": {"on_each_member's_sign": {"agree": 2, "disagree": 0}, "on_each_pair's_order": {"agree": 1, "disagree": 0}, "mean_difference": -0.75, "mean_absolute_difference_as_percent_of_the_mean_size": 2.1}}}, {"quantity": "the barrier to uniform reversal across the cation planes, in meV per formula unit", "methods_and_checks": ["DFT, from structures that the learned potential PET-MAD proposed. Each semilocal functional has its own relaxations, and any other method is a single point on those of r²SCAN+rVV10. A barrier is its top over the starting state, so it leaves out the larger climb from any lower structure on the way. Barriers have no measured values. The nearest checks against measurements follow, for r²SCAN+rVV10. The steepest slope of a uniform reversal's energy against its polarisation, on the route where it's least, against the coercive fields along c of (111) HfO2 films with Ce, Y or Zr: 7.7 times as large on 5 values (mark 50%). This missed our marks. Films switch by nuclei and moving walls."], "members": [{"member": "n = 0 (Zr32O64)", "r²SCAN+rVV10": 129.1, "r²SCAN": 142.4, "PBEsol": 134.8, "LDA": 130.7, "HSE06": 163.8, "RPA@r²SCAN": 144.0}, {"member": "n = 1 (Zr30Gd2O63)", "r²SCAN+rVV10": 143.7, "r²SCAN": 155.9, "PBEsol": 146.6, "LDA": 144.0, "HSE06": 177.1}, {"member": "n = 2 (Zr28Gd4O62)", "note": "No value, as the reversed state relaxed to a structure nearer to the tetragonal phase."}, {"member": "n = 3 (Zr26Gd6O61)", "note": "No value, as the reversed state relaxed to a structure nearer to the tetragonal phase."}], "agreement": {"margin": 2.0, "all methods": {"on_each_member's_sign": {"agree": 2, "disagree": 0}, "on_each_pair's_order": {"agree": 1, "disagree": 0}}, "r²SCAN against r²SCAN+rVV10": {"on_each_member's_sign": {"agree": 2, "disagree": 0}, "on_each_pair's_order": {"agree": 1, "disagree": 0}, "mean_difference": 12.8, "mean_absolute_difference_as_percent_of_the_mean_size": 9.3, "mean_absolute_difference_in_changes_between_members_as_percent_of_their_mean_size": 7.5}, "PBEsol against r²SCAN+rVV10": {"on_each_member's_sign": {"agree": 2, "disagree": 0}, "on_each_pair's_order": {"agree": 1, "disagree": 0}, "mean_difference": 4.3, "mean_absolute_difference_as_percent_of_the_mean_size": 3.2, "mean_absolute_difference_in_changes_between_members_as_percent_of_their_mean_size": 19.2}, "LDA against r²SCAN+rVV10": {"on_each_member's_sign": {"agree": 2, "disagree": 0}, "on_each_pair's_order": {"agree": 1, "disagree": 0}, "mean_difference": 0.95, "mean_absolute_difference_as_percent_of_the_mean_size": 0.7, "mean_absolute_difference_in_changes_between_members_as_percent_of_their_mean_size": 8.9}, "HSE06 against r²SCAN+rVV10": {"on_each_member's_sign": {"agree": 2, "disagree": 0}, "on_each_pair's_order": {"agree": 1, "disagree": 0}, "mean_difference": 34.1, "mean_absolute_difference_as_percent_of_the_mean_size": 25.0, "mean_absolute_difference_in_changes_between_members_as_percent_of_their_mean_size": 8.9}}}, {"quantity": "the barrier on the lowest free path found, in meV per formula unit", "methods_and_checks": ["DFT, from structures that the learned potential PET-MAD proposed. Each semilocal functional has its own relaxations, and any other method is a single point on those of r²SCAN+rVV10. A barrier is its top over the starting state, so it leaves out the larger climb from any lower structure on the way. On a free path the rows of atoms needn't reverse in step, so its barrier depends on the cell's size. The main method is r²SCAN+rVV10. The other methods have only the saddle that is highest in the main one. Barriers have no measured values. The nearest checks against measurements follow, for r²SCAN+rVV10. The steepest slope of a uniform reversal's energy against its polarisation, on the route where it's least, against the coercive fields along c of (111) HfO2 films with Ce, Y or Zr: 7.7 times as large on 5 values (mark 50%). This missed our marks. Films switch by nuclei and moving walls."], "members": [{"member": "n = 0 (Zr32O64)", "note": "Its rows are in step at its top.", "r²SCAN+rVV10": 42.2, "r²SCAN": 40.8, "PBEsol": 41.6, "LDA": 38.3, "HSE06": 40.9}, {"member": "n = 1 (Zr30Gd2O63)", "r²SCAN+rVV10": 15.8, "r²SCAN": 16.0, "PBEsol": 16.1, "LDA": 13.9, "HSE06": 15.1}, {"member": "n = 2 (Zr28Gd4O62)", "note": "No value, for a reason that its own record gives."}, {"member": "n = 3 (Zr26Gd6O61)", "note": "No value, for a reason that its own record gives."}], "agreement": {"margin": 2.0, "all methods": {"on_each_member's_sign": {"agree": 2, "disagree": 0}, "on_each_pair's_order": {"agree": 1, "disagree": 0}}, "r²SCAN against r²SCAN+rVV10": {"on_each_member's_sign": {"agree": 2, "disagree": 0}, "on_each_pair's_order": {"agree": 1, "disagree": 0}, "mean_difference": -0.6, "mean_absolute_difference_as_percent_of_the_mean_size": 2.8, "mean_absolute_difference_in_changes_between_members_as_percent_of_their_mean_size": 6.1}, "PBEsol against r²SCAN+rVV10": {"on_each_member's_sign": {"agree": 2, "disagree": 0}, "on_each_pair's_order": {"agree": 1, "disagree": 0}, "mean_difference": -0.15, "mean_absolute_difference_as_percent_of_the_mean_size": 1.6, "mean_absolute_difference_in_changes_between_members_as_percent_of_their_mean_size": 3.4}, "LDA against r²SCAN+rVV10": {"on_each_member's_sign": {"agree": 2, "disagree": 0}, "on_each_pair's_order": {"agree": 1, "disagree": 0}, "mean_difference": -2.9, "mean_absolute_difference_as_percent_of_the_mean_size": 10.0, "mean_absolute_difference_in_changes_between_members_as_percent_of_their_mean_size": 7.6}, "HSE06 against r²SCAN+rVV10": {"on_each_member's_sign": {"agree": 2, "disagree": 0}, "on_each_pair's_order": {"agree": 1, "disagree": 0}, "mean_difference": -1.0, "mean_absolute_difference_as_percent_of_the_mean_size": 3.4, "mean_absolute_difference_in_changes_between_members_as_percent_of_their_mean_size": 2.3}}}, {"quantity": "the polarisation that reverses by the tetragonal structure, in μC/cm²", "methods_and_checks": ["DFT, from structures that the learned potential PET-MAD proposed. Each semilocal functional has its own relaxations, and any other method is a single point on those of r²SCAN+rVV10. The nearest checks against measurements follow, for r²SCAN+rVV10. The polarisation by the tetragonal route, against spontaneous ones inferred from Y-doped HfO2 films: 12% off on 3 values (mark 20%). This met our marks. That polarisation, against √3 times the remanent one of (111) HfO2 films with Ce, Y or Zr: 2.1 times as large on 5 values (mark 20%); the changes are 46% off; 2 of 2 go the right way. This missed our marks. A remanent value counts only the part of a film that is polar and switches."], "members": [{"member": "n = 0 (Zr32O64)", "r²SCAN+rVV10": 53.7, "r²SCAN": 51.7, "PBEsol": 54.5, "LDA": 56.4}, {"member": "n = 1 (Zr30Gd2O63)", "r²SCAN+rVV10": 47.7, "r²SCAN": 46.1, "PBEsol": 48.6, "LDA": 49.7}, {"member": "n = 2 (Zr28Gd4O62)", "note": "No value, as the reversed state relaxed to a structure nearer to the tetragonal phase."}, {"member": "n = 3 (Zr26Gd6O61)", "note": "No value, as the reversed state relaxed to a structure nearer to the tetragonal phase."}], "agreement": {"margin": 0.3, "all methods": {"on_each_member's_sign": {"agree": 2, "disagree": 0}, "on_each_pair's_order": {"agree": 1, "disagree": 0}}, "r²SCAN against r²SCAN+rVV10": {"on_each_member's_sign": {"agree": 2, "disagree": 0}, "on_each_pair's_order": {"agree": 1, "disagree": 0}, "mean_difference": -1.8, "mean_absolute_difference_as_percent_of_the_mean_size": 3.6, "mean_absolute_difference_in_changes_between_members_as_percent_of_their_mean_size": 6.7}, "PBEsol against r²SCAN+rVV10": {"on_each_member's_sign": {"agree": 2, "disagree": 0}, "on_each_pair's_order": {"agree": 1, "disagree": 0}, "mean_difference": 0.85, "mean_absolute_difference_as_percent_of_the_mean_size": 1.7, "mean_absolute_difference_in_changes_between_members_as_percent_of_their_mean_size": 1.7}, "LDA against r²SCAN+rVV10": {"on_each_member's_sign": {"agree": 2, "disagree": 0}, "on_each_pair's_order": {"agree": 1, "disagree": 0}, "mean_difference": 2.35, "mean_absolute_difference_as_percent_of_the_mean_size": 4.6, "mean_absolute_difference_in_changes_between_members_as_percent_of_their_mean_size": 11.7}}}, {"quantity": "the polarisation that reverses across the cation planes, in μC/cm²", "methods_and_checks": ["DFT, from structures that the learned potential PET-MAD proposed. Each semilocal functional has its own relaxations, and any other method is a single point on those of r²SCAN+rVV10. The nearest checks against measurements follow, for r²SCAN+rVV10. The polarisation by the tetragonal route, against spontaneous ones inferred from Y-doped HfO2 films: 12% off on 3 values (mark 20%). This met our marks. That polarisation, against √3 times the remanent one of (111) HfO2 films with Ce, Y or Zr: 2.1 times as large on 5 values (mark 20%); the changes are 46% off; 2 of 2 go the right way. This missed our marks. A remanent value counts only the part of a film that is polar and switches."], "members": [{"member": "n = 0 (Zr32O64)", "r²SCAN+rVV10": 66.5, "r²SCAN": 67.8, "PBEsol": 66.2, "LDA": 66.1}, {"member": "n = 1 (Zr30Gd2O63)", "r²SCAN+rVV10": 67.6, "r²SCAN": 68.6, "PBEsol": 67.4, "LDA": 68.1}, {"member": "n = 2 (Zr28Gd4O62)", "note": "No value, as the reversed state relaxed to a structure nearer to the tetragonal phase."}, {"member": "n = 3 (Zr26Gd6O61)", "note": "No value, as the reversed state relaxed to a structure nearer to the tetragonal phase."}], "agreement": {"margin": 0.3, "all methods": {"on_each_member's_sign": {"agree": 2, "disagree": 0}, "on_each_pair's_order": {"agree": 1, "disagree": 0}}, "r²SCAN against r²SCAN+rVV10": {"on_each_member's_sign": {"agree": 2, "disagree": 0}, "on_each_pair's_order": {"agree": 1, "disagree": 0}, "mean_difference": 1.15, "mean_absolute_difference_as_percent_of_the_mean_size": 1.7, "mean_absolute_difference_in_changes_between_members_as_percent_of_their_mean_size": 27.3}, "PBEsol against r²SCAN+rVV10": {"on_each_member's_sign": {"agree": 2, "disagree": 0}, "on_each_pair's_order": {"agree": 1, "disagree": 0}, "mean_difference": -0.25, "mean_absolute_difference_as_percent_of_the_mean_size": 0.4, "mean_absolute_difference_in_changes_between_members_as_percent_of_their_mean_size": 9.1}, "LDA against r²SCAN+rVV10": {"on_each_member's_sign": {"agree": 2, "disagree": 0}, "on_each_pair's_order": {"agree": 1, "disagree": 0}, "mean_difference": 0.05, "mean_absolute_difference_as_percent_of_the_mean_size": 0.7, "mean_absolute_difference_in_changes_between_members_as_percent_of_their_mean_size": 81.8}}}]}